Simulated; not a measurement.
{"formula": "Zr7Pd3", "space_group": "P6_3mc", "property": "plasma frequency and Fermi velocity", "method": {"name": "r²SCAN", "program": "The DFT code and BoltzTraP2 26.3.1", "known_error": "In our tests on 28 metals, its plasma frequencies missed the measured ones by 13% in the median and were mostly too high, most of all in the magnets Fe and FeSn, at 1.7 and 2.6 times the measured."}, "notes": ["BoltzTraP2 interpolated the bands from 324 irreducible k-points. The sums over the Fermi surface are at 300 K, without spin–orbit coupling. The plasma frequency is Drude's, unscreened. All electrons are taken to have one mean free path λ, which isn't calculated. Correlations that make electrons heavier are left out."], "values": {"plasma_frequency_eV": 1.15, "rms_fermi_velocity_1e5_m_per_s": 1.03, "resistivity_times_mean_free_path_1e-16_ohm_m2": 43.7, "lowest_plasma_frequency_eV": 1.1, "highest_plasma_frequency_eV": 1.25, "resistivity_times_mean_free_path_along_best_axis_1e-16_ohm_m2": 37.6, "resistivity_times_mean_free_path_along_worst_axis_1e-16_ohm_m2": 47.5}, "structure": {"cell": {"a": 9.122, "c": 5.919}, "sites": [["Zr", "2b", "1/3", "2/3", 0], ["Zr", "6c", 0.1332, 0.8668, 0.1246], ["Zr", "6c", 0.4585, 0.5415, 0.4085], ["Pd", "6c", 0.1911, 0.8089, 0.689]], "relaxed_in": "r²SCAN", "starting_structure": "a calculated one from the Alexandria database"}, "ground_state": {"method": "r²SCAN", "program": "dft", "energy_above_hull_meV_per_atom": 55, "magnetic_order": "none"}, "notes_on_the_results": {"notes": ["The plasma frequency is 1.10 eV in the ab plane and 1.25 along c, with a root mean square of 1.15. On their own k-mesh, these sums have 1.02 states per eV and atom at the Fermi level.", "The resistivity times λ is 47.5 × 10⁻¹⁶ Ω m² in the ab plane and 37.6 along c, with a harmonic mean of 43.7."]}, "run_times": {"this_property": ["r²SCAN single point with band energies, 7 runs (20 atoms, 175 k-points): from 27 s (bands at 25 k-points) to 3.2 min (bands at 320 k-points) on 16 vCPUs (Intel Xeon), summing to 14 min.", "BoltzTraP2, band interpolation and Boltzmann transport, 4 runs (20 atoms): from 4 s (15 bands, 25 irreducible k-points) to 5 s (16 bands, 324 irreducible k-points) on 4 vCPUs (Intel Xeon), summing to 17 s.", "Together these used 3.7 vCPU-hours."]}}